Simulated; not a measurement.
{"formula": "SrFeCmHfO6", "space_group": "F-43m", "property": "a calculation that gave no result", "of": {"calculation": "a fit to the energies of spin orders", "settings": {"transition": "Néel"}}, "method": {"name": "a fit to the energies of spin orders, for the crystal as relaxed in r²SCAN+U (U = 2.5 eV on Fe)", "program": "The DFT code for the ground state"}, "notes": ["The remaining notes are on the crystal's structure and ground state.", "Nearly all the compounds of Cm from which the hull is built are copies of like elements' compounds, so a missing competing phase is likelier than usual.", "In our tests on oxides, the gap in r²SCAN with a U missed measured ones by 0.5 eV on average, and was about as often too wide as too narrow.", "With spin–orbit coupling a gap in r²SCAN+U is usually too narrow, so it needn't be nearer the real one than the gap without.", "r²SCAN+U can choose the wrong magnetic order, or give one to a crystal that really has none."], "structure": {"cell": {"a": 8.01}, "sites": [["Sr", "4a", 0, 0, 0], ["Fe", "4c", 0.25, 0.25, 0.25], ["Cm", "4b", 0.5, 0.5, 0.5], ["Hf", "4d", 0.75, 0.75, 0.75], ["O", "24g", 0.0037, 0.25, 0.25]], "relaxed_in": "r²SCAN+U (U = 2.5 eV on Fe)", "starting_structure": "a guess, made by putting other elements into another crystal's structure, with its cell estimated from like compounds, by learned potentials and a fit to DFT's volumes"}, "ground_state": {"method": "r²SCAN+U", "program": "dft", "energy_above_hull_meV_per_atom": 177, "magnetic_order": "antiferromagnetic"}, "notes_on_the_results": {"notes": ["The script that sets up and analyses its runs stopped with an error, which tells nothing about the crystal or the program."]}, "run_times": {"this_calculation": ["r²SCAN+U single point, 10 runs (spin-polarised): from 30 s (10 atoms, 4×4×4 k-mesh) to 2.8 min (20 atoms, 36 k-points) on 4 vCPUs (Intel Xeon), summing to 16 min.", "UppASD, classical Heisenberg Monte Carlo temperature scan with the model's ground state, unfinished (4 spins and 12 couplings per cell, supercells of some thousands of spins): 60 s on 16 vCPUs (Intel Xeon).", "Together these used 79 vCPU-minutes."]}}